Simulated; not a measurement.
{"formula": "SrAg3Au8", "space_group": "R3m", "property": "Bader charges", "method": {"name": "r²SCAN, with Bader's analysis of the density", "program": "our DFT code", "known_error": "In our tests on over 100 crystals, our DFT code's and VASP's mean charges of an element differed by 0.01 e in the median, and by about 0.3 e at most, in perchlorates, where our DFT code's match a calculation with all the electrons."}, "notes": ["Sites are numbered by element in the order of the structure's list, and are given only where an element's atoms differ by 0.05 e or more.", "A Bader charge is not an oxidation state: in a salt it's usually smaller, and in an alloy it also counts how the atoms share the space.", "Our own script averages the atoms' charges, and gives any maximum of the density on a bond between two like atoms of a non-metal or metalloid to those atoms.", "Electrons between the atoms, as in an electride, count as an atom's unless the density has a maximum there.", "The values leave out spin–orbit coupling."], "structure": {"cell": {"a": 5.517, "c": 27.197}, "sites": [["Sr", "3a", 0, 0, 0], ["Ag", "3a", 0, 0, 0.1309], ["Ag", "3a", 0, 0, 0.4962], ["Ag", "3a", 0, 0, 0.6047], ["Au", "3a", 0, 0, 0.3128], ["Au", "3a", 0, 0, 0.8132], ["Au", "9b", 0.166, 0.834, 0.3987], ["Au", "9b", 0.1676, 0.8324, 0.8946]], "relaxed_in": "r²SCAN", "starting_structure": "a calculated one from the Alexandria database"}, "values": {"mean_charges_e": {"Sr": 1.46, "Ag": 0.21, "Au": -0.26}, "charges_of_unlike_sites_e": {"Ag1": 0.22, "Ag2": 0.29, "Ag3": 0.13, "Au1": -0.37, "Au2": -0.16, "Au3": -0.29, "Au4": -0.23}, "mean_basin_volumes_Å3": {"Sr": 17.5, "Ag": 19.6, "Au": 20.3}}, "ground_state": {"method": "r²SCAN", "program": "our DFT code", "energy_above_hull_meV_per_atom": 64, "magnetic_order": "none"}, "run_times": {"this_property": ["Our DFT code, r²SCAN single point with Bader charges (12 atoms, 392 k-points): 47 s on 4 vCPUs (Intel Xeon)."]}}